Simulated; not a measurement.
{"formula": "TlCeCoF6", "space_group": "P-31c", "property": "magnetic ordering temperature, exchange couplings and magnons", "method": {"name": "r²SCAN+U (U = 1 eV on Ce and 2.3 eV on Co) fit to collinear orders' energies, with a classical Monte Carlo", "program": "The DFT code and UppASD 6.0.2", "known_error": "On oxides and fluorides with a U it was mostly too low, and came within a quarter of the measured ordering temperature for 7 of 9 in our first test but only 1 of 11 in a second, where it gave 0.1 to 2 times the measured one, and it was far too high for a ferromagnetic iodide."}, "notes": ["These values belong to the calculated collinear order, which may well not be the real one, and another order would have others.", "The couplings are from the energies of collinear orders, with the relaxed crystal held. 12 runs were made, in cells of up to 36 atoms. The k-meshes have 16 to 32 points.", "The Curie–Weiss temperature is much rougher than an ordering temperature, and can have the wrong sign where couplings compete.", "With a U the couplings and magnons may still be too strong. Classical spins order too low, which can hide that in the temperature.", "The remaining notes are on the crystal's structure and ground state.", "In our tests on five chlorides and bromides, the gap in r²SCAN with a U was up to 1.5 eV too narrow. We have tested no fluoride, whose gap may be several eV too narrow.", "r²SCAN+U can choose the wrong magnetic order, or give one to a crystal that really has none."], "caution": "Some of these results are doubtful; see the notes after them.", "values": {"curie_temperature_K": null}, "structure": {"cell": {"a": 5.938, "c": 11.232}, "sites": [["Tl", "2b", 0, 0, 0], ["Ce", "2c", "1/3", "2/3", 0.25], ["Co", "2d", "2/3", "1/3", 0.25], ["F", "12i", 0.0322, 0.3875, 0.6506]], "relaxed_in": "r²SCAN+U (U = 1 eV on Ce and 2.3 eV on Co)", "starting_structure": "a calculated one from the Alexandria database"}, "ground_state": {"method": "r²SCAN+U", "program": "dft", "energy_above_hull_meV_per_atom": 138, "magnetic_order": "ferromagnetic", "kind_of_order_is_decided_in_this_method": false}, "notes_on_the_results": {"notes": ["Because of the f moments of Ce, none of the figures below is given as a value.", "They are fitted to E = −Σ J e·e over pairs of unit vectors, so a positive J favours parallel spins. There are 7 couplings, out to 6.9 Å, which take in those of longer bonds. Of the couplings, 6 are too small to tell from none, and taken as none. The fit misses the energies by 0.02 meV per spin, where those energies span 0.35 meV per spin. The spins are Ce 1.0 and Co 3.0 μB, by the orders' net moments. Spin–orbit coupling is left out, and the functional describes the f moments of Ce badly, so what follows may be far from the truth.", "The chief couplings in meV, each with the first atom's number of such neighbours: Ce–Co +0.11 (3 at 3.43 Å).", "All of one atom's couplings add up to: Ce +0.32, Co +0.32 meV.", "In the model this order is stable against every small turn, so no spiral, canting or other order lies lower.", "In a classical Monte Carlo (UppASD) it orders at 0.45 K, against 1.2 K in mean field. In one direction its order has next to no stiffness, since its layers or chains are hardly coupled or since couplings cancel, and a lone layer or chain of such spins never quite orders. So the Monte Carlo's figure is only an estimate: the temperature at which the order spreads across the finite sample that was simulated, or across one of its layers. Whether and where the real crystal orders would depend on its anisotropy and on quantum fluctuations, which are left out. The Curie–Weiss temperature is +0.74 K for these classical spins.", "Magnons, by UppASD's linear spin-wave theory without anisotropy: their band is 0.85 meV wide, and some spins twist almost freely, at least in one direction, so no stiffness is given for the long waves.", "With the same couplings, quantum spins that all had one S would have mean-field and Curie–Weiss temperatures (S + 1)/S times as large as these classical ones. But the model's moments differ in size, and if the real spins do too, no such factor holds.", "The remaining notes are on the crystal's structure and ground state.", "The magnetic order is undecided, since the lowest states are too close to rank with confidence."]}, "run_times": {"this_property": ["r²SCAN+U single point, 5 runs (18 atoms, 32 k-points, spin-polarised): 71 to 80 s each on 4 vCPUs (Intel Xeon), summing to 6.3 min.", "r²SCAN+U single point, 7 runs (36 atoms, 16 k-points, spin-polarised): 47 s to 2.0 min each on 16 vCPUs (Intel Xeon), summing to 8.0 min.", "UppASD, classical Heisenberg Monte Carlo temperature scan with the model's ground state and spin waves (4 spins and 6 couplings per cell, supercells of some thousands of spins): 23 s on 16 vCPUs (Intel Xeon).", "Together these used 2.7 vCPU-hours."]}}